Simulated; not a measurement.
{"formula": "La4NTeSe2", "space_group": "Cmcm", "property": "electric field gradients and quadrupole couplings", "method": {"name": "r²SCAN+rVV10", "program": "dft", "known_error": "In our tests on 74 crystals, 83 quadrupole couplings of various elements lay typically 10% from the measured ones, and within 25% four times in five, though small ones can be far off."}, "notes": ["The gradients are for atoms at rest. Vzz is the tensor's principal value of largest size. A coupling is the size of eQVzz/h, for the isotope's tabulated quadrupole moment Q (Stone, IAEA, INDC(NDS)-0833, 2021). A site's number counts its element's sites in the structure's order.", "Spin–orbit coupling is left out, which can move the gradients at and beside Te. In our tests it moved some heavy elements' by next to nothing, and Bi's in Bi₂Se₃ by over half."], "caution": "Some of these results are doubtful; see the notes after them.", "structure": {"cell": {"a": 4.187, "b": 14.229, "c": 15.279}, "sites": [["La", "4a", 0, 0, 0], ["La", "4c", 0, 0.4102, 0.25], ["La", "8f", 0, 0.2746, 0.6278], ["N", "4c", 0, 0.8215, 0.25], ["Te", "4c", 0, 0.0935, 0.25], ["Se", "8f", 0, 0.3613, 0.0574]], "relaxed_in": "r²SCAN+rVV10", "starting_structure": "a calculated one from the Alexandria database"}, "values": {"sites": {"La1": {"Vzz_1e21_V_per_m2": 20.0, "asymmetry": 0.04, "isotope": "139La", "quadrupole_coupling_size_MHz": 99.8, "highest_NQR_line_MHz": 21.4}, "La2": {"Vzz_1e21_V_per_m2": -15.9, "asymmetry": 0.26, "isotope": "139La", "quadrupole_coupling_size_MHz": 79.1, "highest_NQR_line_MHz": 16.8}, "La3": {"Vzz_1e21_V_per_m2": -17.1, "asymmetry": 0.2, "isotope": "139La", "quadrupole_coupling_size_MHz": 85.3, "highest_NQR_line_MHz": 18.2}, "N": {"Vzz_1e21_V_per_m2": 0.73, "asymmetry": 0.19, "Vzz_axis": "along a", "isotope": "14N", "quadrupole_coupling_size_MHz": 0.36, "highest_NQR_line_MHz": 0.287}, "Te": {"Vzz_1e21_V_per_m2": 17.7, "asymmetry": 0.15}, "Se": {"Vzz_1e21_V_per_m2": 2.03, "asymmetry": 0.0}}}, "ground_state": {"method": "r²SCAN+rVV10", "program": "dft", "energy_above_hull_meV_per_atom": 72, "magnetic_order": "none"}, "notes_on_the_results": {"notes": ["By Löwdin's projections, N's p orbital along the axis of Vzz holds 1.35 electrons, and the two across it 1.36 each on average. These counts move charge from anions to cations, so they compare only between sites with like neighbours, and to about 0.03 electron. In our tests an imbalance of under 0.2 electron followed the gradient poorly.", "At La1, La2, La3, Te and Se, a coarser mesh of k-points may change the gradient by up to a quarter, or by 0.04 × 10²¹ V/m² where it is small."]}, "run_times": {"this_property": ["r²SCAN+rVV10 single point with electric field gradients, 2 runs (16 atoms): 19 s (192 k-points) and 20 s (450 k-points) on 16 vCPUs (AMD EPYC).", "r²SCAN+rVV10 single point (16 atoms, 192 k-points): 26 s on 16 vCPUs (AMD EPYC).", "Together these used 17 vCPU-minutes."]}}